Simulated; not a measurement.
{"material": "P-6m2 ZrTe(10-10) on P6₃/mmc NiAs(10-10)", "family": "joints between two conductors", "design": {"substrate": "NiAs", "film": "ZrTe", "fit": 1}, "method": "One abrupt interface between two stoichiometric slabs in vacuum, at 0 K, with the film strained to the substrate. Each crystal was relaxed beforehand in r²SCAN+rVV10 in VASP. The learned potential PET-MAD ranked its faces and endings, and with D3 chose the arrangement, and but for a ferromagnet set the film's thinning and inner displacements and each slab's far face, which DFT holds as they are. r²SCAN+rVV10 in our DFT code (PAW, 480 eV, dipole correction) relaxed up to 6 Å on each side of the interface, and the same atoms of each slab alone, for up to three pairs of endings. The values are those of the pair with the highest work of separation less what its two cuts cost in the potential.", "check_against_measurements": {"summary": "The works were compared with published values for 30 pairs. The 6 pairs of solid elements, whose values rest on estimated surface energies, were 0.27 J/m² off (root mean square), but the 24 of a metal on a carbide, nitride or boride, mostly measured as liquid drops and then raised by 28% (the median by which the solid metals' calculated surface energies exceed their liquids' measured surface tensions), were 1.3 J/m² too high on average, and their differences hardly beat predicting none (1.15 against 1.26 J/m²). The work functions of 41 faces, nearly all of elements, were 0.31 eV off, and 0.11 eV too low on average. Works between other compounds, and the distance, are unchecked. About a fifth of the library was added after this comparison: most of its magnets, ordered alloys and semimetals, every crystal of over 24 atoms, and those with Pr, Nd or a noble gas.", "properties": {"work of separation": {"bar": "missed, with an error in a change of 1.18 J/m², against a bar of 0.45 and 1.44 for predicting no change", "least_change_taken_as_resolved": "1.45 J/m²"}, "contact potential": {"bar": "missed, with an error in a change of 0.41 eV, against a bar of 0.30 and 0.82 for predicting no change", "least_change_taken_as_resolved": "0.45 eV"}}}, "warnings": ["Nothing tests whether the two crystals would react, or whether this interface could be grown. Other faces, endings or oxygen contents can give very different values."], "substrate": {"formula": "NiAs", "space_group": "P6_3/mmc", "lattice_lengths_A": [3.593, 3.593, 4.999], "face": "(10-10)", "cells_in_the_ending": 1, "outer_planes_before_relaxing": "As, Ni₂ at 1.0 Å, As at 2.1 Å", "bare_work_function_eV": 5.07}, "film": {"formula": "ZrTe", "space_group": "P-6m2", "lattice_lengths_A": [3.785, 3.785, 3.873], "face": "(10-10)", "cells_in_the_ending": 1, "outer_planes_before_relaxing": "Te, Zr at 1.1 Å", "bare_work_function_eV": 4.66}, "fit": "6 cells of ZrTe(10-10) on 5 of NiAs(10-10), with [2-423] along [2-423], in 89.8 Å² and 128 atoms; the film is strained by +4.3% and −2.1% in the plane and −0.8% along its normal", "values": {"work_of_separation_J_per_m2": 0.4, "shortest_distance_across_A": 3.07, "contact_potential_eV": -0.41}, "standard_errors": {}, "definitions": {"work_of_separation_J_per_m2": "The energy to part the interface into two relaxed slabs, with the film still strained.", "shortest_distance_across_A": "The shortest distance between an atom of the substrate and one of the film.", "contact_potential_eV": "The film's work function less the substrate's, on the bare faces that join."}, "search": ["the learned potential PET-MAD, with D3's dispersion, relaxed 32 placings, and has a work of separation of 0.59 J/m² for this one", "NiAs ends, before relaxing and in one cell of its face, in As, Ni₂ at 1.0 Å, As at 2.1 Å", "ZrTe ends, before relaxing and in one cell of its face, in Te, Zr at 1.1 Å"], "other_endings": [], "bonding": "shortest distance across 3.07 Å (Te–As, the film's atom first); contacts within 1.17 times their covalent radii and 0.7 Å of both atoms' shortest: none", "structure": {"cell_A": [[-7.187, 4.999, 0.0], [-3.593, -9.998, 0.0], [0.0, 0.0, 38.4]], "symbols": "As Ni Ni As As Ni Ni As As Ni Ni As As Ni Ni As As Ni Ni As As Ni Ni As As Ni Ni As As Ni Ni As As Ni Ni As As Ni Ni As As Ni Ni As As Ni Ni As As Ni Ni As As Ni Ni As As Ni Ni As As Ni Ni As As Ni Ni As As Ni Ni As As Ni Ni As As Ni Ni As Zr Te Zr Te Zr Te Zr Te Zr Te Zr Te Zr Te Zr Te Zr Te Zr Te Zr Te Zr Te Zr Te Zr Te Zr Te Zr Te Zr Te Zr Te Zr Te Zr Te Zr Te Zr Te Zr Te Zr Te", "substrate_atoms": 80, "positions_from_the_learned_potential_A": [[-7.19, -3.75, 7.2], [-5.39, -4.96, 8.26], [-5.39, -2.54, 8.26], [-3.6, -1.25, 9.05], [-5.39, -3.75, 10.25], [-3.59, -5.01, 11.21], [-3.59, -2.49, 11.21], [-5.39, -1.25, 12.24], [-7.19, -3.75, 13.28], [-5.42, -5.0, 14.29], [-5.37, -2.5, 14.28], [-3.57, -1.23, 15.24], [-5.38, -3.72, 16.36], [-7.16, -4.98, 17.17], [-7.17, -2.49, 17.35], [-5.32, -1.19, 18.21], [-7.19, 1.25, 7.2], [-5.39, 0.04, 8.26], [-5.39, 2.46, 8.26], [-7.19, -6.25, 9.05], [-5.39, 1.25, 10.25], [-3.59, -0.01, 11.21], [-7.19, -7.49, 11.21], [-5.39, 3.75, 12.24], [-7.19, 1.25, 13.28], [-5.4, 0.0, 14.29], [-5.43, 2.5, 14.34], [-7.21, -6.29, 15.23], [-5.36, 1.12, 16.42], [-7.23, -0.04, 17.26], [-6.95, 2.53, 17.43], [-8.89, -5.95, 18.47], [-3.59, -3.75, 7.2], [-1.8, -4.96, 8.26], [-1.8, -2.54, 8.26], [-7.19, 3.75, 9.05], [-1.8, -3.75, 10.25], [-7.19, -0.01, 11.21], [-7.19, 2.51, 11.21], [-1.8, -1.25, 12.24], [-3.59, -3.75, 13.28], [-8.96, 0.01, 14.29], [-1.76, -2.49, 14.33], [-7.18, 3.81, 15.4], [-1.71, -3.64, 16.46], [-3.55, -4.99, 17.19], [-3.6, -2.5, 17.21], [-1.79, -1.61, 18.47], [-3.59, 1.25, 7.2], [-1.8, 0.04, 8.26], [-5.39, -7.54, 8.26], [-3.6, -6.25, 9.05], [-1.8, 1.25, 10.25], [-7.19, 4.99, 11.21], [-3.59, -7.49, 11.21], [-5.39, -6.25, 12.24], [-3.59, 1.25, 13.28], [-1.78, 0.01, 14.31], [-5.38, -7.5, 14.3], [-3.58, -6.22, 15.24], [-5.43, -8.68, 16.43], [-3.46, -0.05, 17.28], [-3.76, 2.55, 17.27], [-5.45, -6.25, 18.13], [-3.59, -8.75, 7.2], [-8.99, -4.96, 8.26], [-8.98, -2.54, 8.26], [-7.19, -1.25, 9.05], [-8.98, -3.75, 10.25], [-7.19, -5.01, 11.21], [-7.19, -2.49, 11.21], [-8.98, -1.25, 12.24], [-3.59, -8.75, 13.28], [-8.99, -4.99, 14.32], [-9.0, -2.51, 14.28], [-7.2, -1.32, 15.29], [-9.04, -3.78, 16.47], [-0.18, -0.02, 17.52], [-3.62, -7.46, 17.26], [-9.03, -1.26, 18.24], [-4.22, -5.46, 31.2], [-5.12, -7.96, 30.51], [-5.12, -3.8, 28.32], [-6.02, -6.3, 27.21], [-4.26, -5.42, 25.04], [-5.12, -7.95, 23.97], [-5.12, -3.8, 21.94], [-5.96, -6.3, 20.79], [-6.02, -2.13, 31.2], [-6.92, -4.63, 30.51], [-6.91, -0.47, 28.32], [-7.82, -2.97, 27.21], [-6.0, -2.18, 25.04], [-7.01, -4.66, 23.94], [-6.98, -0.47, 21.94], [-7.73, -2.94, 20.56], [-9.61, -3.8, 31.2], [-6.92, 3.7, 30.51], [-3.32, -7.14, 28.32], [-0.63, 0.36, 27.21], [-9.63, -3.82, 25.06], [-6.92, 3.7, 23.86], [-3.25, -7.15, 21.89], [-4.23, -9.49, 20.46], [-2.42, -0.46, 31.2], [-3.32, -2.96, 30.51], [-3.32, 1.19, 28.32], [-4.22, -1.3, 27.21], [-2.41, -0.44, 25.06], [-3.24, -2.94, 23.94], [-3.35, 1.2, 21.86], [-4.33, -1.29, 20.8], [-4.22, 2.87, 31.2], [-5.12, 0.37, 30.51], [-8.71, -5.47, 28.32], [-6.02, 2.03, 27.21], [-4.23, 2.85, 25.05], [-5.12, 0.36, 24.0], [-8.77, -5.48, 21.6], [-6.07, 1.91, 20.55], [-7.81, 1.2, 31.2], [-8.71, -1.3, 30.51], [-1.52, -2.14, 28.32], [-2.43, -4.64, 27.21], [-7.8, 1.21, 25.06], [-8.73, -1.31, 24.04], [-1.53, -2.05, 21.62], [-2.47, -4.64, 20.64]], "relaxed_positions_A": [[-7.19, -3.75, 7.2], [-5.39, -4.96, 8.26], [-5.39, -2.54, 8.26], [-3.6, -1.25, 9.05], [-5.39, -3.75, 10.25], [-3.59, -5.01, 11.21], [-3.59, -2.49, 11.21], [-5.39, -1.25, 12.24], [-7.19, -3.75, 13.28], [-5.4, -5.0, 14.27], [-5.38, -2.5, 14.28], [-3.58, -1.25, 15.27], [-5.38, -3.76, 16.42], [-7.18, -5.02, 17.25], [-7.21, -2.51, 17.2], [-5.37, -1.27, 18.26], [-7.19, 1.25, 7.2], [-5.39, 0.04, 8.26], [-5.39, 2.46, 8.26], [-7.19, -6.25, 9.05], [-5.39, 1.25, 10.25], [-3.59, -0.01, 11.21], [-7.19, -7.49, 11.21], [-5.39, 3.75, 12.24], [-7.19, 1.25, 13.28], [-5.38, -0.0, 14.28], [-5.39, 2.49, 14.31], [-7.2, -6.26, 15.26], [-5.33, 1.08, 16.47], [-7.19, -0.07, 17.28], [-6.97, 2.54, 17.33], [-9.0, -5.97, 18.41], [-3.59, -3.75, 7.2], [-1.8, -4.96, 8.26], [-1.8, -2.54, 8.26], [-7.19, 3.75, 9.05], [-1.8, -3.75, 10.25], [-7.19, -0.01, 11.21], [-7.19, 2.51, 11.21], [-1.8, -1.25, 12.24], [-3.59, -3.75, 13.28], [-8.97, 0.01, 14.28], [-1.79, -2.5, 14.29], [-7.18, 3.74, 15.32], [-1.72, -3.69, 16.5], [-3.54, -5.01, 17.23], [-3.6, -2.49, 17.25], [-1.76, -1.55, 18.4], [-3.59, 1.25, 7.2], [-1.8, 0.04, 8.26], [-5.39, -7.54, 8.26], [-3.6, -6.25, 9.05], [-1.8, 1.25, 10.25], [-7.19, 4.99, 11.21], [-3.59, -7.49, 11.21], [-5.39, -6.25, 12.24], [-3.59, 1.25, 13.28], [-1.8, 0.01, 14.32], [-5.39, -7.5, 14.27], [-3.58, -6.23, 15.25], [-5.45, -8.61, 16.45], [-3.42, -0.07, 17.31], [-3.76, 2.55, 17.3], [-5.41, -6.23, 18.25], [-3.59, -8.75, 7.2], [-8.99, -4.96, 8.26], [-8.98, -2.54, 8.26], [-7.19, -1.25, 9.05], [-8.98, -3.75, 10.25], [-7.19, -5.01, 11.21], [-7.19, -2.49, 11.21], [-8.98, -1.25, 12.24], [-3.59, -8.75, 13.28], [-9.0, -5.0, 14.29], [-8.99, -2.51, 14.27], [-7.2, -1.26, 15.25], [-9.05, -3.81, 16.49], [-0.2, -0.04, 17.33], [-3.62, -7.46, 17.26], [-8.98, -1.3, 18.28], [-4.29, -5.43, 31.76], [-5.19, -7.93, 31.07], [-5.19, -3.78, 28.88], [-6.09, -6.27, 27.77], [-4.3, -5.43, 25.61], [-5.19, -7.94, 24.53], [-5.19, -3.77, 22.41], [-6.1, -6.28, 21.24], [-6.09, -2.1, 31.76], [-6.99, -4.6, 31.07], [-6.99, -0.44, 28.88], [-7.89, -2.94, 27.77], [-6.08, -2.13, 25.6], [-7.02, -4.62, 24.5], [-7.0, -0.45, 22.41], [-7.85, -2.93, 21.14], [-9.68, -3.77, 31.76], [-6.99, 3.73, 31.07], [-3.39, -7.11, 28.88], [-0.7, 0.39, 27.77], [-9.69, -3.78, 25.61], [-6.99, 3.72, 24.48], [-3.38, -7.11, 22.41], [-4.29, -9.56, 21.13], [-2.5, -0.43, 31.76], [-3.4, -2.93, 31.07], [-3.39, 1.22, 28.88], [-4.29, -1.28, 27.77], [-2.49, -0.44, 25.61], [-3.37, -2.94, 24.51], [-3.4, 1.22, 22.41], [-4.28, -1.27, 21.24], [-4.29, 2.9, 31.76], [-5.19, 0.4, 31.07], [-8.78, -5.44, 28.88], [-6.09, 2.06, 27.77], [-4.3, 2.89, 25.61], [-5.19, 0.39, 24.53], [-8.81, -5.45, 22.3], [-6.1, 2.0, 21.13], [-7.89, 1.23, 31.76], [-8.79, -1.27, 31.07], [-1.6, -2.11, 28.88], [-2.5, -4.61, 27.77], [-7.88, 1.23, 25.61], [-8.79, -1.28, 24.54], [-1.59, -2.1, 22.32], [-2.53, -4.61, 21.16]], "largest_force_eV_per_A": 0.057}, "run_times": ["structure search with the learned potential PET-MAD and D3 (128 atoms): 132 s on 16 vCPUs (AMD EPYC).", "r²SCAN+rVV10 relaxation of a slab in our DFT code, 3 runs (48 to 128 atoms): 26 to 1,237 s each on 16 vCPUs (AMD EPYC, Intel Xeon).", "r²SCAN+rVV10 single point of a slab in our DFT code, 3 runs (48 to 128 atoms): 35 to 589 s each on 16 vCPUs (AMD EPYC, Intel Xeon)."]}